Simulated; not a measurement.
{"material": "amorphous Er₀.₇Hf₀.₃O₁.₆₅ on 3C-SiC", "family": "amorphous insulators on silicon, germanium and other cubic channels", "design": {"channel": "3C-SiC", "host": "Er", "guest": "Hf", "share": 0.3, "nitrogen": 0}, "what": "one periodic stack of amorphous Er₀.₇Hf₀.₃O₁.₆₅ and 3C-SiC(001), with two interfaces", "formula": "Er20Hf9C60O68Si70", "method": "A stack is periodic, with two abrupt interfaces on 3C-SiC(001), and has no native oxide, interlayer, hydrogen or fixed charge. Both of the channel's faces end in Si. The insulator has just enough extra anions to take the electrons of the faces' cut bonds. The insulator was melted and quenched between the faces by the learned potential PET-MAD, with every mass set to 25 u, under restraints that keep the channel whole, its back bonds free of anions, the anions apart and the film unpolarised. Then r²SCAN relaxed it for up to about eight steps at one k-point, with the channel's inner planes held, and lined up the two sides by the potentials at their atoms. The insulator's edges are medians over 6 cells of the glass alone, which PET-MAD quenched and r²SCAN relaxed. They are from PBE0 with 1/ε∞ of exact exchange, in one snapshot of PET-MAD's zero-point and 300 K vibrations. The channel's edges are HSE06's at r²SCAN's lattice, with the valence edge raised as spin–orbit coupling raises r²SCAN's. The code is our DFT code, but for the channel's lattice and spin–orbit shift and the glass's ε∞, which are VASP's.", "check_against_measurements": {"summary": "This method failed its check, against internal photoemission from one group on 12 channels and photoemission from seven groups on silicon. Between channels, a change in the insulator's conduction edge over the channel's valence edge was 0.68 eV off (root mean square), where 0.5 was allowed and predicting no change gives 0.70. A change of insulator was 0.69 eV off for electrons, against 0.64, and 0.87 for holes, against 0.92. Without silica, both were about twice as far off as predicting no change. Against internal photoemission, the conduction edges of insulators other than silica lay 0.5 eV too low on silicon, on average, and 0.5 eV too high on germanium. Barriers for holes were 0.7 eV too high on average, and Al₂O₃'s and HfO₂'s on silicon 0.9 to 2.3 eV too high. Nine of the alloy channels weren't compared, SiGe among them. The channel's gap, which the barrier for electrons subtracts, is unchecked, as are the density, the permittivity and the bonds.", "properties": {}}, "known_limit": "Where our DFT code holds a lanthanide's 4f shell in the core, it uses pslibrary's PAW files with an added f projector. That projector was set by agreement with VASP, so a repeat in VASP isn't wholly independent.", "caveats": ["The potential feels no long-range field, and it sets where the ions near the interface end up, and so the interface's dipole. Melting eight pairs again in r²SCAN moved their mean barriers by up to 0.7 eV, and the standard errors leave that out.", "A stack has a gap if r²SCAN gives it over 0.3 eV at its one k-point. The others are averaged in, and the mean is unsound if they are the majority.", "The learned potential treated Er as Y. DFT has Er with its 4f shell in the core, so the edges leave out any 4f levels.", "By our own rule, a cell is partly crystallised if its cations' strongest Bragg peak is over half a perfect crystal's. Glassy ones have 0.15 to 0.4 of it, and some lie between.", "The hybrid's gaps of these glasses can miss those of real films by about 2 eV either way. Silica's is 9.9 eV against a measured 8.9 (Afanas'ev and Stesmans, 2000)."], "this_stack": {"electron_barrier_ev": 3.553, "hole_barrier_ev": 0.247, "r2scan_gap_at_one_k_point_ev": 1.75}, "mean_of_all_stacks": {"electron_barrier_ev": 2.883, "hole_barrier_ev": 0.918, "percent_with_a_gap": 100.0}, "partly_crystallised": false, "strongest_bragg_peak_of_the_cations": 0.455, "mean_atom_of_the_channel_faces": {"bonds_to_insulator_anions": 2.0, "bonds_to_insulator_cations": 0.0, "bonds_along_the_face": 0.0, "share_with_under_four_bonds": 0.0}, "largest_force_left_ev_angstrom": 0.104, "quench_ps": 13.8, "structure_from_learned_potential": {"lattice_angstrom": [[8.708, 4.354, 0.0], [-4.354, 8.708, 0.0], [0.0, 0.0, 29.553]], "sites_fractional": [["Si", 0.9835, 0.9948, 0.4374], ["Si", 0.2626, 0.1001, 0.4456], ["Si", 0.187, 0.3971, 0.4363], ["Si", 0.4681, 0.4936, 0.4484], ["Si", 0.4021, 0.7996, 0.4398], ["Si", 0.6923, 0.8994, 0.441], ["Si", 0.6277, 0.1967, 0.4485], ["Si", 0.9105, 0.303, 0.4387], ["Si", 0.8308, 0.6046, 0.45], ["Si", 0.1188, 0.7076, 0.437], ["C", 0.2422, 0.2456, 0.404], ["C", 0.3461, 0.9561, 0.408], ["C", 0.4475, 0.6449, 0.4064], ["C", 0.5475, 0.3463, 0.4126], ["C", 0.6504, 0.0515, 0.4056], ["C", 0.7523, 0.7447, 0.4094], ["C", 0.8539, 0.4563, 0.4071], ["C", 0.947, 0.1497, 0.4029], ["C", 0.0485, 0.8501, 0.4027], ["C", 0.1511, 0.5519, 0.4024], ["Si", 0.0972, 0.1981, 0.3664], ["Si", 0.2005, 0.9026, 0.3676], ["Si", 0.3022, 0.5995, 0.3669], ["Si", 0.4005, 0.2961, 0.3702], ["Si", 0.4978, 0.0036, 0.3694], ["Si", 0.6012, 0.6953, 0.3701], ["Si", 0.6981, 0.4025, 0.3712], ["Si", 0.7969, 0.0999, 0.3671], ["Si", 0.8974, 0.7972, 0.368], ["Si", 0.9988, 0.502, 0.3672], ["C", 0.15, 0.05, 0.3315], ["C", 0.45, 0.15, 0.3315], ["C", 0.35, 0.45, 0.3315], ["C", 0.65, 0.55, 0.3315], ["C", 0.55, 0.85, 0.3315], ["C", 0.85, 0.95, 0.3315], ["C", 0.75, 0.25, 0.3315], ["C", 0.05, 0.35, 0.3315], ["C", 0.95, 0.65, 0.3315], ["C", 0.25, 0.75, 0.3315], ["Si", 0.0, 0.0, 0.2947], ["Si", 0.3, 0.1, 0.2947], ["Si", 0.2, 0.4, 0.2947], ["Si", 0.5, 0.5, 0.2947], ["Si", 0.4, 0.8, 0.2947], ["Si", 0.7, 0.9, 0.2947], ["Si", 0.6, 0.2, 0.2947], ["Si", 0.9, 0.3, 0.2947], ["Si", 0.8, 0.6, 0.2947], ["Si", 0.1, 0.7, 0.2947], ["C", 0.25, 0.25, 0.2578], ["C", 0.35, 0.95, 0.2578], ["C", 0.45, 0.65, 0.2578], ["C", 0.55, 0.35, 0.2578], ["C", 0.65, 0.05, 0.2578], ["C", 0.75, 0.75, 0.2578], ["C", 0.85, 0.45, 0.2578], ["C", 0.95, 0.15, 0.2578], ["C", 0.05, 0.85, 0.2578], ["C", 0.15, 0.55, 0.2578], ["Si", 0.1, 0.2, 0.221], ["Si", 0.2, 0.9, 0.221], ["Si", 0.3, 0.6, 0.221], ["Si", 0.4, 0.3, 0.221], ["Si", 0.5, 1.0, 0.221], ["Si", 0.6, 0.7, 0.221], ["Si", 0.7, 0.4, 0.221], ["Si", 0.8, 0.1, 0.221], ["Si", 0.9, 0.8, 0.221], ["Si", 1.0, 0.5, 0.221], ["C", 0.15, 0.05, 0.1842], ["C", 0.45, 0.15, 0.1842], ["C", 0.35, 0.45, 0.1842], ["C", 0.65, 0.55, 0.1842], ["C", 0.55, 0.85, 0.1842], ["C", 0.85, 0.95, 0.1842], ["C", 0.75, 0.25, 0.1842], ["C", 0.05, 0.35, 0.1842], ["C", 0.95, 0.65, 0.1842], ["C", 0.25, 0.75, 0.1842], ["Si", 0.0, 0.0, 0.1473], ["Si", 0.3, 0.1, 0.1473], ["Si", 0.2, 0.4, 0.1473], ["Si", 0.5, 0.5, 0.1473], ["Si", 0.4, 0.8, 0.1473], ["Si", 0.7, 0.9, 0.1473], ["Si", 0.6, 0.2, 0.1473], ["Si", 0.9, 0.3, 0.1473], ["Si", 0.8, 0.6, 0.1473], ["Si", 0.1, 0.7, 0.1473], ["C", 0.25, 0.25, 0.1105], ["C", 0.35, 0.95, 0.1105], ["C", 0.45, 0.65, 0.1105], ["C", 0.55, 0.35, 0.1105], ["C", 0.65, 0.05, 0.1105], ["C", 0.75, 0.75, 0.1105], ["C", 0.85, 0.45, 0.1105], ["C", 0.95, 0.15, 0.1105], ["C", 0.05, 0.85, 0.1105], ["C", 0.15, 0.55, 0.1105], ["Si", 0.1045, 0.201, 0.0724], ["Si", 0.2017, 0.8991, 0.0754], ["Si", 0.2998, 0.5996, 0.0747], ["Si", 0.3958, 0.3, 0.0726], ["Si", 0.4973, 0.0016, 0.0745], ["Si", 0.6011, 0.7003, 0.0748], ["Si", 0.7033, 0.4036, 0.073], ["Si", 0.8012, 0.1029, 0.0748], ["Si", 0.8964, 0.8, 0.0739], ["Si", 0.9963, 0.5008, 0.0711], ["C", 0.1553, 0.0444, 0.0374], ["C", 0.4429, 0.1481, 0.0346], ["C", 0.3496, 0.4534, 0.0356], ["C", 0.6514, 0.5545, 0.0359], ["C", 0.5503, 0.8514, 0.0393], ["C", 0.8499, 0.9541, 0.0384], ["C", 0.7552, 0.2522, 0.0356], ["C", 0.0572, 0.351, 0.0327], ["C", 0.9368, 0.6537, 0.0332], ["C", 0.2496, 0.7502, 0.0387], ["Si", 0.0049, 0.9913, 0.0037], ["Si", 0.3003, 0.0685, 0.9962], ["Si", 0.2012, 0.4359, 0.9947], ["Si", 0.5039, 0.4978, 0.0017], ["Si", 0.4049, 0.7878, 0.0043], ["Si", 0.6947, 0.9189, 0.0043], ["Si", 0.5982, 0.2022, 0.0034], ["Si", 0.9126, 0.2795, 0.9979], ["Si", 0.7737, 0.6297, 0.9917], ["Si", 0.0932, 0.7139, 0.0033], ["Er", 0.2368, 0.7649, 0.8374], ["Er", 0.6003, 0.5185, 0.563], ["O", 0.2768, 0.8763, 0.5799], ["O", 0.0837, 0.4442, 0.8788], ["O", 0.0196, 0.6887, 0.8273], ["O", 0.9042, 0.8488, 0.6479], ["O", 0.7869, 0.5695, 0.5003], ["Er", 0.0709, 0.2983, 0.717], ["O", 0.7343, 0.7897, 0.9721], ["O", 0.8643, 0.5669, 0.7646], ["O", 0.2537, 0.38, 0.9469], ["O", 0.812, 0.1226, 0.6298], ["O", 0.008, 0.1557, 0.5644], ["O", 0.2572, 0.7535, 0.467], ["O", 0.3561, 0.5107, 0.5785], ["O", 0.3987, 0.0339, 0.6862], ["O", 0.004, 0.8206, 0.7333], ["O", 0.8382, 0.2131, 0.7429], ["Hf", 0.5518, 0.8681, 0.7984], ["Er", 0.7662, 0.1619, 0.8143], ["O", 0.283, 0.531, 0.8102], ["Er", 0.7901, 0.0895, 0.5409], ["Er", 0.5565, 0.7407, 0.6935], ["O", 0.9063, 0.3547, 0.9497], ["O", 0.2557, 0.2447, 0.8664], ["Er", 0.2429, 0.3294, 0.5501], ["O", 0.6097, 0.1718, 0.8774], ["Er", 0.7226, 0.432, 0.7177], ["O", 0.5448, 0.8502, 0.4684], ["O", 0.5339, 0.7105, 0.6103], ["O", 0.6859, 0.3121, 0.5782], ["O", 0.3118, 0.3331, 0.731], ["O", 0.9898, 0.6656, 0.4689], ["Er", 0.099, 0.1032, 0.8168], ["Hf", 0.7319, 0.8197, 0.6088], ["O", 0.5504, 0.0757, 0.7866], ["O", 0.054, 0.4403, 0.5641], ["O", 0.9194, 0.4064, 0.6728], ["Er", 0.7029, 0.3559, 0.9024], ["Er", 0.8428, 0.0113, 0.698], ["O", 0.2464, 0.1276, 0.9489], ["O", 0.3214, 0.1588, 0.4923], ["Er", 0.5745, 0.1367, 0.6328], ["O", 0.6974, 0.8467, 0.7489], ["Er", 0.8965, 0.3251, 0.605], ["O", 0.3808, 0.7854, 0.7715], ["O", 0.052, 0.3483, 0.4664], ["O", 0.0508, 0.854, 0.9749], ["Hf", 0.4299, 0.1634, 0.735], ["Hf", 0.9714, 0.4779, 0.8184], ["Er", 0.9675, 0.6436, 0.6787], ["O", 0.8396, 0.9546, 0.4676], ["Hf", 0.8718, 0.7772, 0.7868], ["O", 0.5792, 0.2537, 0.6971], ["Er", 0.5627, 0.6843, 0.8943], ["O", 0.3131, 0.4389, 0.4696], ["O", 0.692, 0.7467, 0.8325], ["O", 0.9662, 0.1289, 0.9745], ["O", 0.5333, 0.5413, 0.4939], ["O", 0.3249, 0.655, 0.8925], ["Hf", 0.3076, 0.4588, 0.8736], ["O", 0.0734, 0.07, 0.6771], ["Hf", 0.3116, 0.6921, 0.6105], ["O", 0.5865, 0.1214, 0.4947], ["O", 0.883, 0.8808, 0.5602], ["O", 0.7314, 0.5595, 0.944], ["Er", 0.4207, 0.0132, 0.5418], ["O", 0.3821, 0.1808, 0.5852], ["O", 0.3237, 0.713, 0.6796], ["O", 0.6466, 0.0599, 0.976], ["O", 0.9553, 0.1767, 0.8716], ["O", 0.7968, 0.3883, 0.8372], ["O", 0.1018, 0.6895, 0.6134], ["O", 0.4737, 0.8739, 0.8627], ["O", 0.5218, 0.5429, 0.7316], ["O", 0.7917, 0.6189, 0.5897], ["Er", 0.2135, 0.918, 0.7114], ["Hf", 0.3194, 0.5358, 0.7427], ["O", 0.1166, 0.0356, 0.4672], ["O", 0.0592, 0.3202, 0.7894], ["O", 0.6492, 0.9288, 0.6622], ["Hf", 0.0857, 0.261, 0.9116], ["Er", 0.3975, 0.0753, 0.8872], ["Er", 0.0522, 0.9706, 0.6047], ["O", 0.3691, 0.9229, 0.9736], ["O", 0.1318, 0.528, 0.7166], ["O", 0.9008, 0.981, 0.8039], ["O", 0.6216, 0.9763, 0.5731], ["Er", 0.9697, 0.6415, 0.55], ["O", 0.7817, 0.2531, 0.4699], ["O", 0.1392, 0.5814, 0.9753], ["O", 0.4593, 0.6478, 0.9753], ["O", 0.7388, 0.628, 0.6788], ["O", 0.5546, 0.3478, 0.9753], ["O", 0.2438, 0.0746, 0.761], ["O", 0.2137, 0.9703, 0.8591], ["O", 0.5155, 0.4688, 0.8822]]}, "structure_after_r2scan": {"lattice_angstrom": [[8.708, 4.354, 0.0], [-4.354, 8.708, 0.0], [0.0, 0.0, 29.553]], "sites_fractional": [["Si", 0.9858, 0.9958, 0.4376], ["Si", 0.2662, 0.1009, 0.4466], ["Si", 0.1881, 0.3973, 0.4368], ["Si", 0.4722, 0.4896, 0.4478], ["Si", 0.4035, 0.7996, 0.44], ["Si", 0.6945, 0.9003, 0.4411], ["Si", 0.6287, 0.195, 0.4481], ["Si", 0.9107, 0.3034, 0.438], ["Si", 0.832, 0.6059, 0.4509], ["Si", 0.1196, 0.7071, 0.4371], ["C", 0.2436, 0.2458, 0.4044], ["C", 0.3475, 0.9562, 0.408], ["C", 0.4492, 0.6439, 0.4067], ["C", 0.5476, 0.344, 0.4116], ["C", 0.6515, 0.0509, 0.4051], ["C", 0.7541, 0.745, 0.4096], ["C", 0.8537, 0.4575, 0.4071], ["C", 0.9481, 0.1497, 0.4025], ["C", 0.0495, 0.8501, 0.4029], ["C", 0.152, 0.5518, 0.4024], ["Si", 0.0985, 0.1982, 0.3668], ["Si", 0.2012, 0.9031, 0.3681], ["Si", 0.303, 0.5993, 0.3673], ["Si", 0.4006, 0.2958, 0.3703], ["Si", 0.4986, 0.0035, 0.3696], ["Si", 0.6022, 0.6954, 0.3706], ["Si", 0.6982, 0.4022, 0.3714], ["Si", 0.7978, 0.1, 0.3672], ["Si", 0.8984, 0.7973, 0.3685], ["Si", 0.9992, 0.5025, 0.3676], ["C", 0.15, 0.05, 0.3315], ["C", 0.45, 0.15, 0.3315], ["C", 0.35, 0.45, 0.3315], ["C", 0.65, 0.55, 0.3315], ["C", 0.55, 0.85, 0.3315], ["C", 0.85, 0.95, 0.3315], ["C", 0.75, 0.25, 0.3315], ["C", 0.05, 0.35, 0.3315], ["C", 0.95, 0.65, 0.3315], ["C", 0.25, 0.75, 0.3315], ["Si", 0.0, 0.0, 0.2947], ["Si", 0.3, 0.1, 0.2947], ["Si", 0.2, 0.4, 0.2947], ["Si", 0.5, 0.5, 0.2947], ["Si", 0.4, 0.8, 0.2947], ["Si", 0.7, 0.9, 0.2947], ["Si", 0.6, 0.2, 0.2947], ["Si", 0.9, 0.3, 0.2947], ["Si", 0.8, 0.6, 0.2947], ["Si", 0.1, 0.7, 0.2947], ["C", 0.25, 0.25, 0.2578], ["C", 0.35, 0.95, 0.2578], ["C", 0.45, 0.65, 0.2578], ["C", 0.55, 0.35, 0.2578], ["C", 0.65, 0.05, 0.2578], ["C", 0.75, 0.75, 0.2578], ["C", 0.85, 0.45, 0.2578], ["C", 0.95, 0.15, 0.2578], ["C", 0.05, 0.85, 0.2578], ["C", 0.15, 0.55, 0.2578], ["Si", 0.1, 0.2, 0.221], ["Si", 0.2, 0.9, 0.221], ["Si", 0.3, 0.6, 0.221], ["Si", 0.4, 0.3, 0.221], ["Si", 0.5, 1.0, 0.221], ["Si", 0.6, 0.7, 0.221], ["Si", 0.7, 0.4, 0.221], ["Si", 0.8, 0.1, 0.221], ["Si", 0.9, 0.8, 0.221], ["Si", 1.0, 0.5, 0.221], ["C", 0.15, 0.05, 0.1842], ["C", 0.45, 0.15, 0.1842], ["C", 0.35, 0.45, 0.1842], ["C", 0.65, 0.55, 0.1842], ["C", 0.55, 0.85, 0.1842], ["C", 0.85, 0.95, 0.1842], ["C", 0.75, 0.25, 0.1842], ["C", 0.05, 0.35, 0.1842], ["C", 0.95, 0.65, 0.1842], ["C", 0.25, 0.75, 0.1842], ["Si", 0.0, 0.0, 0.1473], ["Si", 0.3, 0.1, 0.1473], ["Si", 0.2, 0.4, 0.1473], ["Si", 0.5, 0.5, 0.1473], ["Si", 0.4, 0.8, 0.1473], ["Si", 0.7, 0.9, 0.1473], ["Si", 0.6, 0.2, 0.1473], ["Si", 0.9, 0.3, 0.1473], ["Si", 0.8, 0.6, 0.1473], ["Si", 0.1, 0.7, 0.1473], ["C", 0.25, 0.25, 0.1105], ["C", 0.35, 0.95, 0.1105], ["C", 0.45, 0.65, 0.1105], ["C", 0.55, 0.35, 0.1105], ["C", 0.65, 0.05, 0.1105], ["C", 0.75, 0.75, 0.1105], ["C", 0.85, 0.45, 0.1105], ["C", 0.95, 0.15, 0.1105], ["C", 0.05, 0.85, 0.1105], ["C", 0.15, 0.55, 0.1105], ["Si", 0.1044, 0.2005, 0.0719], ["Si", 0.2021, 0.8988, 0.0749], ["Si", 0.2999, 0.599, 0.0743], ["Si", 0.3961, 0.2996, 0.0723], ["Si", 0.4973, 0.0008, 0.0741], ["Si", 0.6013, 0.6997, 0.0745], ["Si", 0.7035, 0.4029, 0.0726], ["Si", 0.8014, 0.1026, 0.0743], ["Si", 0.8963, 0.7991, 0.0735], ["Si", 0.9966, 0.5001, 0.0707], ["C", 0.1557, 0.0441, 0.037], ["C", 0.4432, 0.1475, 0.0345], ["C", 0.3498, 0.4528, 0.0356], ["C", 0.6513, 0.5536, 0.0359], ["C", 0.5505, 0.8504, 0.0392], ["C", 0.8496, 0.9532, 0.0383], ["C", 0.7555, 0.2516, 0.0353], ["C", 0.0564, 0.35, 0.0322], ["C", 0.9373, 0.6526, 0.0333], ["C", 0.2499, 0.7492, 0.0386], ["Si", 0.0048, 0.9898, 0.0036], ["Si", 0.3014, 0.0676, 0.9952], ["Si", 0.2021, 0.4337, 0.9947], ["Si", 0.5041, 0.4969, 0.0013], ["Si", 0.4053, 0.7865, 0.0041], ["Si", 0.6948, 0.9171, 0.0038], ["Si", 0.5985, 0.2014, 0.003], ["Si", 0.9123, 0.2785, 0.9966], ["Si", 0.7737, 0.6277, 0.9914], ["Si", 0.0938, 0.7117, 0.0031], ["Er", 0.246, 0.758, 0.8359], ["Er", 0.6323, 0.5136, 0.5601], ["O", 0.2999, 0.885, 0.5804], ["O", 0.0923, 0.4405, 0.8786], ["O", 0.0318, 0.6826, 0.8258], ["O", 0.9189, 0.8461, 0.6463], ["O", 0.7898, 0.5757, 0.5019], ["Er", 0.0928, 0.3019, 0.7182], ["O", 0.7345, 0.7875, 0.9719], ["O", 0.8751, 0.5578, 0.7643], ["O", 0.2568, 0.3764, 0.9473], ["O", 0.8075, 0.1416, 0.6393], ["O", 0.9993, 0.139, 0.568], ["O", 0.2585, 0.7527, 0.4666], ["O", 0.3825, 0.5192, 0.5768], ["O", 0.4153, 0.0322, 0.6882], ["O", 0.0163, 0.8141, 0.7319], ["O", 0.8555, 0.204, 0.745], ["Hf", 0.561, 0.8591, 0.7994], ["Er", 0.776, 0.1531, 0.8141], ["O", 0.2975, 0.5282, 0.8101], ["Er", 0.7951, 0.0953, 0.5408], ["Er", 0.5796, 0.7328, 0.6932], ["O", 0.9039, 0.3498, 0.9479], ["O", 0.264, 0.24, 0.8656], ["Er", 0.2776, 0.347, 0.5505], ["O", 0.6123, 0.1694, 0.8776], ["Er", 0.742, 0.4242, 0.7173], ["O", 0.5471, 0.8489, 0.4676], ["O", 0.5572, 0.7082, 0.6095], ["O", 0.7278, 0.3126, 0.5691], ["O", 0.325, 0.334, 0.7328], ["O", 0.9923, 0.6637, 0.4694], ["Er", 0.1058, 0.1003, 0.8151], ["Hf", 0.7479, 0.8165, 0.6075], ["O", 0.5592, 0.0682, 0.7883], ["O", 0.0781, 0.4324, 0.5649], ["O", 0.9391, 0.4035, 0.6741], ["Er", 0.7048, 0.3526, 0.9009], ["Er", 0.8627, 0.0127, 0.6961], ["O", 0.2512, 0.1233, 0.9469], ["O", 0.3276, 0.1577, 0.4931], ["Er", 0.5831, 0.1211, 0.6395], ["O", 0.705, 0.8357, 0.7496], ["Er", 0.9178, 0.3141, 0.6065], ["O", 0.3877, 0.7784, 0.7725], ["O", 0.0509, 0.3498, 0.4655], ["O", 0.0505, 0.8521, 0.9752], ["Hf", 0.4397, 0.1618, 0.7376], ["Hf", 0.9772, 0.4715, 0.8189], ["Er", 0.9821, 0.6392, 0.6771], ["O", 0.8415, 0.9563, 0.4671], ["Hf", 0.8846, 0.7717, 0.785], ["O", 0.5889, 0.2501, 0.701], ["Er", 0.5706, 0.6809, 0.8943], ["O", 0.3152, 0.4404, 0.4697], ["O", 0.6983, 0.7356, 0.8335], ["O", 0.967, 0.1268, 0.9744], ["O", 0.5446, 0.5206, 0.4935], ["O", 0.3325, 0.6521, 0.8913], ["Hf", 0.3162, 0.4557, 0.8732], ["O", 0.0878, 0.057, 0.6722], ["Hf", 0.3361, 0.6993, 0.6095], ["O", 0.5913, 0.1178, 0.4942], ["O", 0.8929, 0.8732, 0.5588], ["O", 0.7319, 0.5566, 0.9439], ["Er", 0.4364, 0.0277, 0.5441], ["O", 0.4063, 0.1946, 0.5864], ["O", 0.3456, 0.7222, 0.6775], ["O", 0.6463, 0.0584, 0.976], ["O", 0.967, 0.1703, 0.8696], ["O", 0.804, 0.3753, 0.8372], ["O", 0.1211, 0.696, 0.6096], ["O", 0.4846, 0.8696, 0.8638], ["O", 0.5373, 0.5381, 0.7298], ["O", 0.8153, 0.612, 0.591], ["Er", 0.225, 0.9179, 0.7091], ["Hf", 0.3365, 0.5379, 0.7428], ["O", 0.1189, 0.0376, 0.4669], ["O", 0.0739, 0.3217, 0.7893], ["O", 0.6684, 0.9213, 0.663], ["Hf", 0.093, 0.2571, 0.9106], ["Er", 0.4042, 0.0702, 0.8854], ["Er", 0.0673, 0.9535, 0.6022], ["O", 0.3688, 0.9208, 0.9735], ["O", 0.1523, 0.529, 0.7138], ["O", 0.9107, 0.9732, 0.8044], ["O", 0.6348, 0.9832, 0.5753], ["Er", 0.9865, 0.6318, 0.5509], ["O", 0.7815, 0.2533, 0.4684], ["O", 0.1401, 0.5793, 0.9751], ["O", 0.4595, 0.6467, 0.9752], ["O", 0.7585, 0.6196, 0.6795], ["O", 0.5552, 0.3469, 0.9752], ["O", 0.2409, 0.0799, 0.7569], ["O", 0.2289, 0.9669, 0.8531], ["O", 0.5234, 0.4669, 0.8825]]}, "definitions": "The barrier for holes is the channel's valence edge less the insulator's, and that for electrons is the insulator's conduction edge less the channel's. By our own rule, the glass's valence edge passes over one filled level for every 20 anions, which in oxides usually puts it 0.2 to 0.7 eV under the highest, and with nitrogen can put it further. Its conduction edge passes over up to as many empty levels that are spread over fewer than ten atoms.", "run_times": ["r²SCAN and HSE06 on the channel's crystal in our DFT code (8 atoms): 9 s on 16 vCPUs (AMD EPYC).", "melt, quench and vibrations of the glass with PET-MAD, 6 runs (98 atoms): 1,581 to 2,340 s each on 4 vCPUs (AMD EPYC).", "r²SCAN relaxation of the glass in our DFT code, 6 runs (98 atoms): 238 to 460 s each on 16 vCPUs (AMD EPYC, Intel Xeon).", "levels of the glass in our DFT code, once with HSE06 and twice with dielectric-dependent PBE0, 6 runs (98 atoms): 352 to 919 s each on 16 vCPUs (AMD EPYC, Intel Xeon).", "melt and quench of the insulator on the channel with PET-MAD, 10 runs (227 atoms): 601 to 1,592 s each on 16 vCPUs (AMD EPYC, Intel Xeon).", "r²SCAN relaxation of the stack in our DFT code, 10 runs (227 atoms): 110 to 354 s each on 16 vCPUs (AMD EPYC, Intel Xeon)."]}